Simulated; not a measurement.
{"formula": "EuGaF6", "space_group": "Fm-3m", "property": "magnetic ground state among collinear orders", "method": {"name": "r²SCAN", "program": "dft", "known_error": "On compounds whose moments are Eu's in our tests, it told rightly whether a magnet has a net moment or is an antiferromagnet in 40 of 65, gave a net moment to 25 of the 51 antiferromagnets, and gave moments to all 6 that have no magnetic order. Its competing phases and elements may have used any of our builds. Put on one zero, their energies agreed within 0.13 meV per atom in nine of ten, but about one magnetic run in fifty ended in another state."}, "notes": ["The moments are spins alone, and a site's is that within a sphere whose radius is about 0.4 of its atom's shortest bond.", "r²SCAN puts Eu's filled 4f levels too high, which narrows the gap of a compound of divalent Eu or closes it, and its volume can be 5% too small. It also binds trivalent Eu too weakly, by about 0.6 eV for each Eu atom beyond its usual error, in our test against measurement.", "Beside the open 4f shell of trivalent Ce, Eu or Yb, the gap in r²SCAN usually opens at the 4f levels, and was 4 to 8 times too narrow in our tests on five oxides."], "caution": "Some of these results are doubtful; see the notes after them.", "structure": {"cell": {"a": 8.229}, "sites": [["Eu", "4a", 0, 0, 0], ["Ga", "4b", 0.5, 0.5, 0.5], ["F", "24e", 0.2707, 0, 0]], "relaxed_in": "r²SCAN", "starting_structure": "a calculated one from the Alexandria database"}, "values": {"magnetic_order": "ferromagnetic", "kind_of_order_is_decided_in_this_method": false, "net_moment_μB_per_formula_unit": 6.0, "magnetisation_T": 0.5, "site_moments_μB": {"Eu": 5.87}, "list_of_orders_from_another_structure_or_filling": [{"order": "parallel spins", "energy_meV_per_magnetic_atom": 0}, {"order": "spins opposed in 1/3 of the Eu–Eu pairs at 5.78 Å", "energy_meV_per_magnetic_atom": 0.0}, {"order": "spins opposed in 2/3 of the Eu–Eu pairs at 5.78 Å", "energy_meV_per_magnetic_atom": 0.1}, {"order": "spins opposed in all of the Eu–Eu pairs at 5.78 Å", "energy_meV_per_magnetic_atom": 0.3}]}, "ground_state": {"method": "r²SCAN", "program": "dft", "energy_above_hull_meV_per_atom": 58}, "notes_on_the_results": {"notes": ["By their coarse meshes of k-points, the list's energies can be several meV off.", "The runs in the list of orders had another structure, spin state or filling of the orbitals than the ground state, so their energies don't measure the coupling of its spins.", "The lowest orders that were compared lie within 1 meV per magnetic atom of each other, so in this method the crystal would order only below about 10 K, if at all, unless other pairs of spins couple more strongly.", "Its Eu has a moment of about 6 μB, which marks it as trivalent, or nearly so. The real trivalent ion has no moment in its ground state, since its orbital moment, which is left out here, cancels its spin. r²SCAN also puts its one empty majority-spin 4f level at or just above the Fermi level, which closes any real gap or makes it far too narrow.", "The magnetic order is undecided, since the lowest states are too close to rank with confidence. One of them has opposed spins and no net moment, and the values are for another.", "This is the lowest state found from 11 collinear starts. The list's distances and energies, per Eu, are from rougher runs with fewer k-points, on one structure close to the final one. With the two compared states relaxed and with the full k-points, the best other state lies within 0.1 meV per Eu of it. In the rougher runs, an opposed order at +0.3 meV per Eu has a gap in r²SCAN that is 0.10 eV wider than parallel spins'.", "Parallel spins gain 386 meV per Eu on leaving the crystal's symmetry, under which the electrons share a degenerate level's orbitals equally. That comes from filling some of those orbitals rather than others, together with the distortion, and mostly from the filling if the atoms hardly move.", "Spin–orbit coupling, which the search of orders leaves out, splits an f shell's levels by itself, so the real crystal may gain nothing by distorting.", "A distortion to a lower symmetry strains the crystal by up to 1.4% and shifts atoms by up to 0.01 Å, which is averaged out in the structure that is given."]}}